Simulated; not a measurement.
{"formula": "SrPd2Zn9", "space_group": "I4_1/amd", "property": "orbital make-up of the electronic states", "method": {"name": "r²SCAN, with Löwdin's projections of the states", "program": "our DFT code", "known_error": "In our tests on 61 crystals, our DFT code and VASP agreed within 0.05 eV on a centre and 1 point on a share nine times in ten, but another choice of orbitals often changes a share by 10 to 60% of itself, and typically moves a centre by 0.1 eV, or by 0.3 for an early metal's d and 0.7 for a metal's p."}, "notes": ["Our DFT code projects the states on free atoms' orbitals, made orthogonal by Löwdin's method, and our own script averages over energy, so counts and shares are approximate.", "A shell's centre is the mean energy of the middle 80% of its filled states, over all its element's atoms, and its marks are the means around their 10% and 90% points. Its count includes its share of the bonds, so a formally empty shell has one too.", "In our tests against measurement (in arXiv:1505.05245 and arXiv:2007.11150), r²SCAN put the d states of Zn and Cd 1.6 to 3.2 eV too high.", "Energies are from the Fermi level, and states are counted down to −12 eV, or −17 for Zn 3d. A shell may have gaps between its marks, so its centre is a mean and needn't be a level. Weight in a distant band can pull a mark far out, and the centre too.", "Densities of states are of both spins, and are converged to about 5%, except beside narrow peaks and in dips. Those at the Fermi level are averaged over about 0.1 eV, so beside a steep edge they take in its tail.", "The empty d shell of Sr is projected on for the shares, and not for the counts.", "The d shell of Sr is wide enough to take in part of the neighbours' states, so its weight at the Fermi level can be too high."], "caution": "Some of these results are doubtful; see the notes after them.", "values": {"filled_shells": {"Pd 4d": {"electrons_per_atom": 9.6, "centre_eV": -3.41, "lower_mark_eV": -5.4, "upper_mark_eV": -2.2}, "Zn 3d": {"electrons_per_atom": 10.0, "centre_eV": -7.5, "lower_mark_eV": -8.1, "upper_mark_eV": -7.0}}, "states_at_the_fermi_level_per_eV_per_atom": 0.49, "mean_states_per_eV_per_atom_in_ranges_from_the_fermi_level": {"−1.5 to 0 eV": 0.34, "−0.3 to 0 eV": 0.42, "0 to 0.3 eV": 0.44, "0 to 1.5 eV": 0.26}, "shares_at_the_fermi_level_percent": {"Sr 4d": 18, "Pd 4d": 8, "Zn 3d": 1, "the rest": 73}, "states_at_the_fermi_level_per_eV_per_atom_of_its_element": {"Sr 4d": 1.06, "Pd 4d": 0.24, "Zn 3d": 0.009}}, "structure": {"origin_choice": 2, "cell": {"a": 10.59, "c": 6.948}, "sites": [["Sr", "4a", 0, 0.75, 0.125], ["Pd", "8d", 0, 0, 0.5], ["Zn", "4b", 0, 0.25, 0.375], ["Zn", "32i", 0.1232, 0.0412, 0.1839]], "relaxed_in": "r²SCAN", "starting_structure": "a calculated one from the Alexandria database"}, "ground_state": {"method": "r²SCAN", "program": "our DFT code", "energy_above_hull_meV_per_atom": 6, "magnetic_order": "none"}, "notes_on_the_results": {"notes": ["Within 1.5 eV of the Fermi level the density of states, per eV and atom and averaged over about 0.1 eV, is highest (0.50) at +0.05 eV. Within 1.5 eV of the Fermi level it is lowest (0.17) at +1.35 eV.", "The rest of the states lies in shells that aren't named, such as most elements' outer s, or in no orbital, as between the atoms. At the Fermi level it is so large that the named shells are a poor description. Most metals' empty p shells aren't projected on, so their neighbours' counts and shares take in part of that weight."]}, "run_times": {"this_property": ["Our DFT code, r²SCAN single point with density of states, 2 runs (24 atoms, 6×6×6 k-mesh, 12×12×12 k-mesh for the density of states): 2.2 to 2.7 min each on 16 vCPUs (Intel Xeon).", "Of these, the runs added for the analysis of the shells (methods run: r²SCAN) used 43 vCPU-minutes.", "Of these, the runs added for the analysis of the Fermi level (methods run: r²SCAN) used 35 vCPU-minutes.", "A calculation may also rest on runs that weren't added for it."]}}